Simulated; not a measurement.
{"fragment": "CH3N(CH3)CH2C(CH2)O", "formula": "C5H10NO", "face": "Cu(111)", "about": "Part of a network of reactions for the thermal atomic layer deposition of Cu on itself. The slab was cut from the crystal at rev-vdW-DF2's lattice (a = 3.608 Å), and is 6.2 Å thick, with its lowest 50% of atoms held. In rev-vdW-DF2's tests of this slab with Cl, CO and an adatom, a finer k-mesh than the energies' moved an energy of adsorption by up to 0.02 eV (1.4%), a wider cell (where the site was the same) by 0.03 eV (2.2%), and more held layers by 0.04 eV (3.0%), where the percentages are of those energies' mean size.", "method": "Plane-wave PAW DFT. rev-vdW-DF2 made the structures and vibrations, from starts that learned potentials proposed, and r²SCAN+rVV10, optB88-vdW and RPBE are single points on those structures. optB88-vdW is close kin to rev-vdW-DF2, so their agreement shows little, and RPBE has no dispersion, so it binds large fragments too weakly. A star marks what is adsorbed. Each fragment is alone in its cell on a clean face, where a film that grows is crowded and rough. Energies are electronic, with no zero-point energy unless they say so. The slab is Cu64, with its lowest 32 atoms held, in a cell of 0.90 nm² by 25 Å, with a dipole correction. Its k-mesh is 2×2 shifted for structures and 4×4 shifted for energies, which are extrapolated from a Gaussian smearing of 0.2 eV. Each energy had a search for lower electronic states. rev-vdW-DF2's also tested for a magnet, and the other methods have spin only where it found one. Free molecules and solids were relaxed in rev-vdW-DF2 too, in cells and meshes of their own, and each method has one cutoff for them and the slab. Atoms count as bonded within 1.22 times the sum of their covalent radii plus 0.1 Å, and hollows of different stacking aren't told apart. Wavenumbers are with the slab held still, so by the reduced mass the stretch of a bond to one of its atoms is too low, by up to about half where that atom is much the lighter.", "search": "The learned potential PET-MAD relaxed 112 starts, which were made by docking it at random sites. It then tried 96 changes to the lowest. Another learned potential relaxed 144 more starts. DFT relaxed 5 of the proposed structures.", "known_errors": ["Against 9 binding energies of H, O and small molecules on Ru, Rh and Ir, derived from measurements, the mean absolute error was 0.33 eV (29% of the mean size) in rev-vdW-DF2, 0.49 (43%) in r²SCAN+rVV10, 0.33 (29%) in optB88-vdW and 0.29 (25%) in RPBE. In rev-vdW-DF2, all of them were too strong. RPBE's error is mostly that of NH₃ and two alkanes, which it binds too weakly or not at all. In rev-vdW-DF2, 7 differences between them of over 0.2 eV (0.61 on average) were 25% off, and 100% had the right sign. So rev-vdW-DF2 missed our pass mark (0.2 eV and 25%, with differences under 50% off and 85% right in sign). Trends between faces are barely tested. No measured case had a halogen, a precursor or a large ligand, or was on Mo or a compound.", "A random 75 early fragments were searched again, about three times as hard and from another seed. In rev-vdW-DF2 that found a state over 0.1 eV lower (3% of a mean formation energy) in 6 of them, by at most 0.8 eV. The larger ones among them had had about 50 to 65 starts on PET-MAD, where later ones have 112."], "formation_energy_eV": {"reaction": "5 CH4(g) + H2O(g) + NH3(g) → CH3N(CH3)CH2C(CH2)O* + 7.5 H2(g)", "rev-vdW-DF2": 4.96, "r²SCAN+rVV10": 5.14, "optB88-vdW": 4.8, "RPBE": 7.65, "range": "2.85 eV, 51% of their mean size (0.34 eV without RPBE)", "signs": "agree"}, "in_rev-vdW-DF2": {"bonded": "C to 1 Cu (×2); O to 1 Cu; N to 1 Cu", "bonds_to_the_slab_Å": {"C1–Cu(s)": [2.23], "C4–Cu(s)": [2.28], "O5–Cu(s)": [2.09], "N9–Cu(s)": [2.23]}, "own_bonds_Å": {"C1–C4": 1.41, "C4–O5": 1.3, "C4–C6": 1.52, "C6–N9": 1.48, "N9–C10": 1.48, "N9–C14": 1.48}, "bader_charge_e": -0.5, "bader_charges_e": {"C1": -0.2, "C4": 0.66, "O5": -1.12, "C6": 0.3, "N9": -0.93, "C10": 0.28, "C14": 0.29}, "work_function_eV": {"clean": 5.02, "with_it": 3.76}, "d_band_centre_of_the_bonded_atoms_when_clean_eV": -2.44, "largest_move_of_a_slab_atom_Å": 0.19, "wavenumbers_cm-1": "50 66 94 137 156 194 201 225 260 281 313 348 364 453 464 509 598 728 812 838 864 928 992 993 1010 1078 1123 1149 1223 1241 1257 1317 1372 1379 1394 1410 1420 1429 1432 1439 1451 2841 2873 2878 2950 2971 2975 2984 3008 3056 3086", "poses_and_their_eV_above_it_on_the_structures_mesh": [["C to 1 Cu (×2); O to 1 Cu; N to 1 Cu", 0.0], ["C to 1 Cu (×2); O to 1 Cu; N to 1 Cu", 0.04], ["C to 1 Cu; O to 2 Cu; N to 1 Cu", 0.07], ["O to 3 Cu; N to 1 Cu", 0.08], ["O to 3 Cu; N to 1 Cu", 0.13]], "structure_Å": "C1 0.00 0.00 2.05; H2 0.82 0.59 2.47; H3 -0.99 0.48 2.07; C4 0.03 -1.40 2.19; O5 -0.99 -2.16 1.88; C6 1.24 -1.99 2.90; H7 0.98 -2.08 3.98; H8 2.07 -1.28 2.81; N9 1.71 -3.30 2.41; C10 0.85 -4.39 2.92; H11 -0.19 -4.22 2.61; H12 0.89 -4.42 4.03; H13 1.20 -5.35 2.52; C14 3.07 -3.53 2.95; H15 3.76 -2.76 2.57; H16 3.07 -3.50 4.05; H17 3.44 -4.51 2.61; Cu(s) 0.57 -0.84 0.06; Cu(s) -0.79 -3.18 0.06; Cu(s) 1.81 -3.19 0.19"}, "run_times": ["a search for a fragment's poses with the learned potential PET-MAD (81 atoms): 774 s on 16 vCPUs (Intel Xeon).", "relaxations with a learned potential, and not DFT (81 atoms): 22 s on one shared H100.", "rev-vdW-DF2 relaxation of a slab, 6 runs (64 to 81 atoms): 33 to 679 s each on 16 vCPUs (AMD EPYC, Intel Xeon).", "rev-vdW-DF2 single point on a slab, with a search for lower electronic states, 4 runs (64 to 81 atoms): 22 to 907 s each on 16 vCPUs (AMD EPYC, Intel Xeon).", "r²SCAN+rVV10 single point on a slab, with a search for lower electronic states, 2 runs (64 to 81 atoms): 210 to 255 s each on 16 vCPUs (AMD EPYC).", "optB88-vdW single point on a slab, with a search for lower electronic states, 2 runs (64 to 81 atoms): 73 to 261 s each on 16 vCPUs (Intel Xeon).", "RPBE single point on a slab, with a search for lower electronic states, 2 runs (64 to 81 atoms): 50 to 139 s each on 16 vCPUs (AMD EPYC, Intel Xeon).", "rev-vdW-DF2 force constants of an adsorbate by finite differences in the DFT code, 3 runs (81 atoms): 606 to 1,744 s each on 16 vCPUs (AMD EPYC, Intel Xeon)."]}